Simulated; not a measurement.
{"formula": "Zn4SeS3", "space_group": "P-43m", "property": "point defect", "of": {"defect": "Sm on Zn's site"}, "method": {"name": "HSE06 supercell at one k-point, with the atoms relaxed from where r²SCAN left them after a search in PBEsol, and corrected for its size, with r²SCAN's changes of energy in a larger supercell of 96 atoms, with the 4f electrons of Sm held in the core, as many as Sm³⁺ has", "program": "VASP 6.6.1, with our DFT code for the band gap and the permittivities, and pydefect 0.10.1 for the correction", "known_error": "This sort of defect wasn't checked systematically, but donors' levels deeper than 0.1 eV were 0.3 eV from measured ones on average, and anion vacancies' 0.5 eV; any level at which the 4f shell of Sm gains or loses an electron is missing, and so is any charge that needs one; those tests had no larger supercell and no relaxation in the hybrid."}, "notes": ["The 4f electrons of Sm are held in the core, so any band edge, level or trapping that they would bring is left out.", "A DX centre isn't ruled out, since the search has missed that deep state of charge −1 in other such donors. Only the nearest neighbours are listed, so longer bonds may be left out.", "The remaining notes are on the crystal's structure and ground state.", "The gap in r²SCAN is typically 20 to 30% too narrow, by our tests."], "caution": "Some of these results are doubtful; see the notes after them.", "values": {"host_band_gap_eV": 3.06, "stable_charges": [1, 0], "transition_levels": [{"charges": "+1/0", "above_valence_band_eV": 3.03, "below_conduction_band_eV": 0.03, "kind": "shallow donor"}]}, "structure": {"cell": {"a": 5.459}, "sites": [["Zn", "4e", 0.2563, 0.2563, 0.2563], ["Se", "1a", 0, 0, 0], ["S", "3c", 0, 0.5, 0.5]], "relaxed_in": "r²SCAN", "starting_structure": "an ordered model of a disordered alloy, made by putting other elements into a structure from the Materials Project or the Crystallography Open Database and relaxing it with the learned potential PET-OMat"}, "ground_state": {"method": "r²SCAN", "program": "our DFT code", "energy_above_hull_meV_per_atom": 8, "magnetic_order": "none"}, "notes_on_the_results": {"notes": ["Charges from +1 to −3 were calculated, in a supercell of 48 atoms whose images lie 9.5 Å apart. There, at one mean-value k-point, away from Γ, VASP relaxed 19 defect structures with PBEsol, and then, with r²SCAN, the best at each charge that the defect held. A relaxation stops, often at its first step in the second functional, once it is predicted to gain under 4 meV more in the first or 8 meV in the second, and that gain is counted. One that runs out of steps may have up to 50 meV left. The size correction (after Kumagai and Oba) uses a static permittivity of 8.8.", "VASP then relaxed the perfect cell and five of the defect's structures in HSE06, on the same lattice. The perfect cell's atoms moved by up to 0.01 Å, which gained 0.00 eV, and the defect's structures were given the same moves beforehand. The valence-band top is the perfect cell's highest level, moved by r²SCAN's step from its k-point to the true top. The gap of 3.06 eV is HSE06's by our DFT code on r²SCAN's structure, plus the 0.03 eV by which relaxing widened it at the cell's k-point.", "With r²SCAN, VASP also relaxed the states that are stable or nearly so in a larger supercell, of 96 atoms whose images lie 13.4 Å apart, and corrected them likewise. That changed their energies by −0.02 eV at +1, −0.07 eV at 0 and +0.01 eV at −1. HSE06 wasn't run in that cell, and its energies at those charges are given the same changes.", "As the Fermi level rises through the gap, the defect's charge goes from +1 to 0. (+1/0) is shallow: no deeper state of its electron was found, and a hydrogen-like model with a calculated band mass of 0.19 free-electron masses binds it by roughly 0.034 eV. No negative state was found to be stable in the gap (though the crossing (+1/−1) lies only 0.04 eV inside the conduction band).", "Counting from the valence-band top, the study from r²SCAN's energies, in HSE06's gap of 3.03 eV on r²SCAN's structure, has (+1/0) shallow, about 0.034 eV from the conduction-band bottom by a hydrogen-like model; (0/−1) at 3.01 eV.", "At a charge of +1, it has 3 S at 2.62 Å and 1 Se at 2.71 Å, where Zn had 3 S at 2.35 Å and 1 Se at 2.42 Å.", "At a charge of −1 it can rearrange, but the best such structure that was found misses being stable by 0.10 eV where it comes nearest: it has 3 S at 2.61 to 2.68 Å, 1 Se at 2.84 Å and 2 Zn at 2.98 to 3.10 Å, where Zn had 3 S at 2.35 Å and 1 Se at 2.42 Å, and lies 0.3 Å off the site, and one Zn atom has moved 0.9 Å towards the defect's site.", "The defect's own relaxation in HSE06 gained 0.03 eV at +1, 0.03 eV at 0, 0.04 eV at −1, 0.05 eV at −2 and 0.05 eV at −3.", "A shallow level's depth isn't the hybrid's own, since the model takes its mass and permittivity from the study in r²SCAN. HSE06 often makes so wide a gap too narrow, by a few tenths of an eV or, in the widest, by over 2 eV, so levels may lie further from one edge or both than is given, and one just inside the true gap may be missed."]}, "run_times": {"this_property": ["Our DFT code, r²SCAN single point (8 atoms, 54 k-points): 4 s on 4 vCPUs (AMD EPYC).", "Our DFT code, HSE06 single point with band energies (8 atoms, 54 k-points, bands at 1 k-point): 17 s on 16 vCPUs (AMD EPYC).", "Our DFT code, r²SCAN single point with band energies (8 atoms, 108 k-points, bands at 4 k-points): 7 s on 4 vCPUs (AMD EPYC).", "Our DFT code, r²SCAN DFPT Γ-point phonons, permittivity and Born charges with their ground state (8 atoms, 5×5×5 k-mesh, 5×5×5 k-mesh for the density and further k-points of its own for the field's response): 19 s on 16 vCPUs (AMD EPYC).", "pydefect, finite-size charge corrections, 32 runs: 2 to 4 s each on 4 vCPUs, summing to 79 s.", "Its runs, timed or not, include those on the perfect crystal, and the semilocal search for the defect's structures."]}}